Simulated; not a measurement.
{"formula": "RbMgAsCl6", "space_group": "P312", "property": "relaxed structure and formation energy", "method": {"name": "r²SCAN+rVV10", "program": "dft"}, "notes": ["A learned potential took the relaxation's first steps, and DFT finished it. No distortion of lower symmetry was looked for, except any that an order of spins or orbitals brings, so the crystal may be unstable against one.", "The hull is built from a list of measured and predicted phases of these elements, in the same method. Most of those were relaxed by a learned potential and then loosely by DFT, which in a few left the potential's cell as it was.", "The formation energy is relative to bcc Rb, hcp Mg, grey As and Cl₂ molecules.", "Our list of phases has no other structure of this formula, so none was compared.", "The gap of a halide in r²SCAN+rVV10 is typically 25 to 35% too narrow, by our tests."], "structure": {"cell": {"a": 6.46, "c": 7.24}, "sites": [["Rb", "1a", 0, 0, 0], ["Mg", "1d", "1/3", "2/3", 0.5], ["As", "1f", "2/3", "1/3", 0.5], ["Cl", "6l", 0.0008, 0.369, 0.6978]], "relaxed_in": "r²SCAN+rVV10", "before_relaxation": {"source": "a calculated one from the Alexandria database", "space_group": "P312", "cell": {"a": 6.591, "c": 7.409}, "sites": [["Rb", "1a", 0, 0, 0], ["Mg", "1d", "1/3", "2/3", 0.5], ["As", "1f", "2/3", "1/3", 0.5], ["Cl", "6l", 0.0001, 0.374, 0.6948]]}}, "values": {"formation_energy_eV_per_atom": -1.624, "energy_above_hull_meV_per_atom": 60, "cohesive_energy_eV_per_atom": 3.13, "band_gap_eV": 3.85, "gap_is_direct": false, "least_direct_gap_eV": 3.88, "density_g_per_cm3": 2.52, "volume_Å3_per_atom": 29.08, "magnetic_order": "none", "dimensions_of_bonding": 3, "is_polar": false, "nearest_neighbours_Å": {"As–Cl": 2.5, "Mg–Cl": 2.5, "Rb–Cl": 3.23}, "neighbours": {"Rb": "6 Cl at 3.23 Å [RbCl₆ octahedron, angles 79 to 101°]", "Mg": "6 Cl at 2.50 Å [MgCl₆ octahedron, angles 84 to 96°]", "As": "6 Cl at 2.50 Å [AsCl₆ octahedron, angles 83 to 96°]", "Cl": "1 Mg at 2.50 Å, 1 As at 2.50 Å and 1 Rb at 3.23 Å"}, "lowest_mixture_of_other_formulas": [{"formula": "RbMgCl3", "space_group": "P6_3/mmc", "share_of_atoms": 0.556, "formation_energy_eV_per_atom": -2.307, "structure_is_from": "the Materials Project"}, {"formula": "AsCl3", "space_group": "P2_12_12_1", "share_of_atoms": 0.444, "formation_energy_eV_per_atom": -0.905, "structure_is_from": "the Materials Project"}], "energy_above_that_mixture_meV_per_atom": 60}, "notes_on_the_results": {"notes": ["Through its 6 Cl, Mg shares edges with 3 As. Through its 6 Cl, As shares edges with 3 Mg. That count leaves out Rb.", "No moments survive from a start with parallel spins.", "The band gap is indirect, from a point near k = (0.29, 0.05, 0.5) to a point near k = (0.33, 0.33, 0.26). The least direct gap lies at a point near k = (0.33, 0.33, 0.26). Here k is in the reciprocal axes of the conventional cell."], "on_the_method": {"known_error": "On compounds with a large volume per atom in our tests, it missed measured formation enthalpies by 0.06 eV per atom and volumes by 1.7% on average. Its competing phases and elements may have used any of our builds. Put on one zero, their energies agreed within 0.13 meV per atom in nine of ten, but about one magnetic run in fifty ended in another state."}}, "run_times": {"relaxation_and_ground_state": ["The learned potential PET-MAD, first guess at the structure, which DFT may not use (9 atoms): 16 s on 4 vCPUs (Intel Xeon).", "r²SCAN+rVV10 single point, 2 runs (9 atoms): 12 s (48 k-points, spin-polarised) and 16 s (180 k-points) on 4 vCPUs (Intel Xeon).", "r²SCAN+rVV10 relaxation (9 atoms, 48 k-points, 6 steps): 16 s on 4 vCPUs (Intel Xeon).", "r²SCAN+rVV10 single point with band energies, 3 runs (9 atoms, 4×4×4 k-mesh): from 14 s (bands at 12 k-points) to 22 s (bands at 47 k-points) on 4 vCPUs (Intel Xeon), summing to 58 s.", "Together these used 7.9 vCPU-minutes."]}}